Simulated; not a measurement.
{"formula": "V2MoCo9", "space_group": "R3m", "property": "Bader charges", "method": {"name": "r²SCAN, with Bader's analysis of the density", "program": "our DFT code", "known_error": "In our tests on over 100 crystals, our DFT code's and VASP's mean charges of an element differed by 0.01 e in the median, and by about 0.3 e at most, in perchlorates, where our DFT code's match a calculation with all the electrons."}, "notes": ["A Bader charge is not an oxidation state: in a salt it's usually smaller, and in an alloy it also counts how the atoms share the space.", "Our own script averages the atoms' charges, and gives any maximum of the density on a bond between two like atoms of a non-metal or metalloid to those atoms.", "Electrons between the atoms, as in an electride, count as an atom's unless the density has a maximum there.", "The remaining notes are on the crystal's structure and ground state.", "r²SCAN puts the magnetic metals Cr, Fe and Co too low in energy beside many of their compounds, so one that has been made can seem unstable, most of all where that element is among its competing phases.", "r²SCAN can give a metal moments that are too large, or that the real one lacks, and can choose the wrong order."], "structure": {"cell": {"a": 5.007, "c": 18.204}, "sites": [["V", "3a", 0, 0, 0], ["V", "3a", 0, 0, 0.2178], ["Mo", "3a", 0, 0, 0.4376], ["Co", "9b", 0.163, 0.837, 0.7739], ["Co", "9b", 0.1679, 0.8321, 0.5523], ["Co", "9b", 0.1709, 0.8291, 0.3287]], "relaxed_in": "r²SCAN", "starting_structure": "a calculated one from the Materials Project"}, "values": {"mean_charges_e": {"V": 1.12, "Mo": 0.69, "Co": -0.33}, "mean_basin_volumes_Å3": {"V": 9.1, "Mo": 12.5, "Co": 11.2}}, "ground_state": {"method": "r²SCAN", "program": "our DFT code", "energy_above_hull_meV_per_atom": 81, "magnetic_order": "ferrimagnetic"}, "run_times": {"this_property": ["Our DFT code, r²SCAN single point with Bader charges (12 atoms, 700 k-points, spin-polarised): 80 s on 16 vCPUs (AMD EPYC)."]}}